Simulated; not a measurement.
{"formula": "NbSi", "space_group": "Cmcm", "property": "Bader charges", "method": {"name": "r²SCAN, with Bader's analysis of the density", "program": "our DFT code", "known_error": "In our tests on over 100 crystals, our DFT code's and VASP's mean charges of an element differed by 0.01 e in the median, and by about 0.3 e at most, in perchlorates, where our DFT code's match a calculation with all the electrons."}, "notes": ["A Bader charge is not an oxidation state: in a salt it's usually smaller, and in an alloy it also counts how the atoms share the space.", "Our own script averages the atoms' charges, and gives any maximum of the density on a bond between two like atoms of a non-metal or metalloid to those atoms.", "Electrons between the atoms, as in an electride, count as an atom's unless the density has a maximum there."], "structure": {"cell": {"a": 3.511, "b": 9.408, "c": 3.716}, "sites": [["Nb", "4c", 0, 0.1418, 0.25], ["Si", "4c", 0, 0.4205, 0.25]], "relaxed_in": "r²SCAN", "starting_structure": "a calculated one from the Alexandria database"}, "values": {"mean_charges_e": {"Nb": 0.93, "Si": -0.93}, "mean_basin_volumes_Å3": {"Nb": 14.6, "Si": 16.1}}, "ground_state": {"method": "r²SCAN", "program": "our DFT code", "energy_above_hull_meV_per_atom": 41, "magnetic_order": "none"}, "run_times": {"this_property": ["Our DFT code, r²SCAN single point with Bader charges (4 atoms, 3,600 k-points): 18 s on 4 vCPUs (AMD EPYC)."]}}